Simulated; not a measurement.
{"formula": "C18H21N", "space_group": "P-1", "property": "relaxed structure and formation energy", "method": {"name": "r²SCAN+rVV10", "program": "dft", "known_error": "On molecular and organic crystals with hydrogen in our tests, none with a Hubbard U, it put 14 formation energies 0.1 eV per atom below their measured enthalpies, and made volumes 5% too small, on average. Its competing phases and elements may have used any of our builds. Put on one zero, their energies agreed within 0.13 meV per atom in nine of ten, but about one magnetic run in fifty ended in another state."}, "notes": ["The hull is built from a list of measured and predicted phases of these elements, in the same method. Most of those were relaxed by a learned potential and then loosely by DFT, which in a few left the potential's cell as it was.", "The formation energy leaves out zero-point energy, which matters with so much hydrogen.", "The cohesive energy is relative to free atoms, and not to free molecules.", "An organic compound can lie far above the hull and still keep, since its bonds change only over high barriers.", "The groups are judged by their atoms' distances, and leave out bonds to metals.", "A label such as C1 counts that element's sites, in the structure's order.", "The formation energy is relative to graphite, H₂ molecules and N₂ molecules.", "Our list of phases has no other structure of this formula, so none was compared.", "In a crystal of molecules, the gap in r²SCAN+rVV10 was typically 35 to 45% narrower than by G₀W₀ in our tests."], "structure": {"cell": {"a": 7.198, "b": 9.683, "c": 10.53, "alpha": 113.4, "beta": 99.17, "gamma": 94.8}, "sites": [["C", "2i", 0.0168, 0.1855, 0.3837], ["C", "2i", 0.1509, 0.6462, 0.789], ["C", "2i", 0.1696, 0.912, 0.9207], ["C", "2i", 0.188, 0.8587, 0.6783], ["C", "2i", 0.184, 0.6795, 0.9492], ["C", "2i", 0.232, 0.0315, 0.773], ["C", "2i", 0.2314, 0.0602, 0.9148], ["C", "2i", 0.2286, 0.8568, 0.0354], ["C", "2i", 0.2337, 0.798, 0.7939], ["C", "2i", 0.2481, 0.8416, 0.4335], ["C", "2i", 0.2391, 0.6928, 0.3013], ["C", "2i", 0.2723, 0.1498, 0.7343], ["C", "2i", 0.2747, 0.2082, 0.0188], ["C", "2i", 0.3128, 0.2987, 0.8395], ["C", "2i", 0.2995, 0.6299, 0.5003], ["C", "2i", 0.3061, 0.8035, 0.563], ["C", "2i", 0.3148, 0.3277, 0.9801], ["C", "2i", 0.3517, 0.5941, 0.3572], ["H", "2i", 0.0125, 0.8914, 0.8936], ["H", "2i", -0.0017, 0.6194, 0.7417], ["H", "2i", 0.0593, 0.6303, 0.973], ["H", "2i", 0.1111, 0.8827, 0.4312], ["H", "2i", 0.0908, 0.6364, 0.2553], ["H", "2i", 0.1511, 0.8957, 0.1211], ["H", "2i", 0.1544, 0.5723, 0.4849], ["H", "2i", 0.2164, 0.5504, 0.7283], ["H", "2i", 0.2728, 0.1298, 0.6255], ["H", "2i", 0.2765, 0.2308, 0.1286], ["H", "2i", 0.3039, 0.6287, 0.9781], ["H", "2i", 0.296, 0.7138, 0.2195], ["H", "2i", 0.3182, 0.4725, 0.2872], ["H", "2i", 0.344, 0.3926, 0.8107], ["H", "2i", 0.3528, 0.9323, 0.4371], ["H", "2i", 0.3471, 0.4442, 0.0602], ["H", "2i", 0.381, 0.8937, 0.0818], ["H", "2i", 0.3902, 0.8134, 0.8207], ["H", "2i", 0.3949, 0.5936, 0.5683], ["H", "2i", 0.4535, 0.8578, 0.6164], ["H", "2i", 0.5051, 0.6304, 0.3739], ["N", "2i", 0.1792, 0.2221, 0.4288]], "relaxed_in": "r²SCAN+rVV10", "before_relaxation": {"source": "a measured one from the Crystallography Open Database", "space_group": "P-1", "cell": {"a": 7.608, "b": 9.925, "c": 10.704, "alpha": 113.75, "beta": 100.96, "gamma": 95.42}, "sites": [["C", "2i", 0.0066, 0.1874, 0.38], ["C", "2i", 0.1719, 0.6595, 0.8004], ["C", "2i", 0.1762, 0.9196, 0.926], ["C", "2i", 0.1911, 0.8639, 0.6864], ["C", "2i", 0.1996, 0.6982, 0.9597], ["C", "2i", 0.2291, 0.0347, 0.7794], ["C", "2i", 0.2301, 0.0654, 0.9192], ["C", "2i", 0.24, 0.8718, 0.0427], ["C", "2i", 0.241, 0.8107, 0.8043], ["C", "2i", 0.2428, 0.8445, 0.4448], ["C", "2i", 0.2474, 0.7029, 0.3176], ["C", "2i", 0.2632, 0.1504, 0.7409], ["C", "2i", 0.269, 0.212, 0.0219], ["C", "2i", 0.3, 0.2971, 0.8446], ["C", "2i", 0.3004, 0.6424, 0.5127], ["C", "2i", 0.3021, 0.8118, 0.5749], ["C", "2i", 0.3044, 0.3279, 0.9828], ["C", "2i", 0.3466, 0.607, 0.3728], ["H", "2i", 0.0354, 0.8937, 0.8983], ["H", "2i", 0.0373, 0.6245, 0.7495], ["H", "2i", 0.0841, 0.6536, 0.9761], ["H", "2i", 0.1133, 0.8697, 0.4379], ["H", "2i", 0.1157, 0.6488, 0.2632], ["H", "2i", 0.1698, 0.9062, 0.1164], ["H", "2i", 0.1711, 0.5868, 0.4952], ["H", "2i", 0.2424, 0.5812, 0.7518], ["H", "2i", 0.2629, 0.1284, 0.643], ["H", "2i", 0.2714, 0.2339, 0.1207], ["H", "2i", 0.305, 0.6564, 0.9922], ["H", "2i", 0.3102, 0.7275, 0.2527], ["H", "2i", 0.3153, 0.4969, 0.3073], ["H", "2i", 0.3279, 0.3804, 0.8196], ["H", "2i", 0.3342, 0.9324, 0.4524], ["H", "2i", 0.3365, 0.4322, 0.055], ["H", "2i", 0.3765, 0.9121, 0.0892], ["H", "2i", 0.3806, 0.8316, 0.8349], ["H", "2i", 0.3886, 0.6152, 0.5782], ["H", "2i", 0.4384, 0.867, 0.6259], ["H", "2i", 0.4835, 0.641, 0.3896], ["N", "2i", 0.1589, 0.2275, 0.429]]}}, "values": {"formation_energy_eV_per_atom": -0.046, "energy_above_hull_meV_per_atom": 136, "cohesive_energy_eV_per_atom": 4.86, "band_gap_eV": 4.5, "gap_is_direct": false, "least_direct_gap_eV": 4.53, "density_g_per_cm3": 1.27, "volume_Å3_per_atom": 8.2, "magnetic_order": "none", "covalent_groups_of_non_metals_per_formula_unit": {"C18H21N": 1}, "dimensions_of_bonding": 0, "is_polar": false, "nearest_neighbours_Å": {"C–H": 1.08, "C–N": 1.16, "C–C": 1.39}, "neighbours": {"C1": "1 N at 1.16 Å and 1 C at 1.47 Å (N–C–C 178°)", "C2, C5, C8, C10, C11, C15 and C18": "2 H at 1.09 to 1.10 Å (106 to 108° apart) and 2 C at 1.52 to 1.57 Å (C–C–C 102 to 107°)", "C3, C9 and C16": "1 H at 1.10 Å and 3 C at 1.49 to 1.55 Å", "C4": "4 C (1 at 1.47, 2 at 1.54 and 1 at 1.55 Å)", "C6 and C7": "3 C at 1.39 to 1.54 Å", "C12, C13, C14 and C17": "1 H at 1.08 to 1.09 Å and 2 C at 1.39 to 1.40 Å (C–C–C 118 to 121°)", "H1, H2, H3, H4, H5, H6, H7, H8, H9, H10, H11, H12, H13, H14, H15, H16, H17, H18, H19, H20 and H21": "1 C at 1.08 to 1.10 Å", "N": "1 C at 1.16 Å"}, "lowest_mixture_of_other_formulas": [{"formula": "CH4", "space_group": "I-43m", "share_of_atoms": 0.562, "formation_energy_eV_per_atom": -0.258, "structure_is_from": "the Materials Project"}, {"formula": "C", "share_of_atoms": 0.338}, {"formula": "NH3", "space_group": "P2_13", "share_of_atoms": 0.1, "formation_energy_eV_per_atom": -0.365, "structure_is_from": "the Materials Project"}], "energy_above_that_mixture_meV_per_atom": 136}, "measured": ["Measured at 293 K: a = 7.608 Å, b = 9.925 Å, c = 10.704 Å, α = 113.75°, β = 100.96° and γ = 95.42° (Holstein et al., ACS Catalysis, 2015; COD 4513217). The relaxed volume is 8.0% smaller. In the measured cell, the relaxed fractional coordinates put every atom but H within 0.19 Å of its measured place, and every H within 0.33 Å. A measured place of H is often rough, above all where it was found with X-rays, which hardly see H and put it too near the atom that it is bonded to."], "notes_on_the_results": {"notes": ["DFT reaches this structure both by itself and after a learned potential has taken the relaxation's first steps. No distortion of lower symmetry was looked for, except any that an order of spins or orbitals brings, so the crystal may be unstable against one.", "Its volume ends 8% smaller than in the measured structure from which it began. The calculation leaves out thermal and zero-point expansion.", "The strongest bonds, judged by their lengths, form separate C₁₈H₂₁N groups, and the shortest contact between those is H–H at 2.23 Å. Between atoms other than H it is C–C at 3.38 Å.", "No moments survive from a start with parallel spins.", "The band gap is indirect, from the zone-boundary point k = (0.5, 0, −0.5) to the zone-boundary point k = (0, 0, 0.5). The least direct gap lies at the zone-boundary point k = (0, 0, 0.5). Here k is in the reciprocal axes of the conventional cell."]}, "run_times": {"relaxation_and_ground_state": ["The learned potential PET-MAD, first guess at the structure, which DFT may not use (80 atoms): 72 s on 4 vCPUs (AMD EPYC).", "r²SCAN+rVV10 single point, 2 runs (80 atoms, 18 k-points, spin-polarised): 24 to 57 s each on 16 vCPUs (Intel Xeon).", "r²SCAN+rVV10 relaxation, 5 runs (80 atoms): from 6 s (12 k-points, 2 steps) to 35 s (18 k-points, 13 steps) on 16 vCPUs (AMD EPYC), summing to 91 s.", "r²SCAN+rVV10 single point with band energies, 2 runs (80 atoms, 16 k-points): 28 s (bands at 77 k-points) and 28 s (bands at 30 k-points) on 16 vCPUs.", "Together these used 66 vCPU-minutes."]}}